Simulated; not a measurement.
{"formula": "C10H12Cl4MnN2", "space_group": "P-1", "property": "magnetic ground state among collinear orders", "method": {"name": "r²SCAN+rVV10", "program": "dft", "known_error": "On insulators without a U in our tests, it told rightly whether a magnet has a net moment or is an antiferromagnet in 124 of 135, missed measured ordered moments by 0.4 μB on average, and gave an order to 9 of 22 that really have none. Its competing phases and elements may have used any of our builds. Put on one zero, their energies agreed within 0.13 meV per atom in nine of ten, but about one magnetic run in fifty ended in another state."}, "notes": ["The moments are spins alone, and a site's is that within a sphere whose radius is about 0.4 of its atom's shortest bond.", "A label such as Cl1 counts that element's sites, in the structure's order.", "This is the lowest state found from 16 collinear starts.", "Without a U, the gap in r²SCAN+rVV10 of a compound with moments on an open d shell can be several times too narrow."], "caution": "Some of these results are doubtful; see the notes after them.", "structure": {"cell": {"a": 7.549, "b": 7.941, "c": 12.203, "alpha": 89.22, "beta": 83.46, "gamma": 80.4}, "sites": [["N", "2i", 0.2055, 0.3346, 0.4153], ["N", "2i", 0.2482, 0.7384, 0.9248], ["H", "2i", 0.0254, 0.5807, 0.6593], ["H", "2i", 0.072, 0.8956, 0.3716], ["H", "2i", 0.0935, 0.5484, 0.9216], ["H", "2i", 0.1247, 0.9488, 0.1861], ["H", "2i", 0.1626, 0.2524, 0.1504], ["H", "2i", 0.1627, 0.1456, 0.8504], ["H", "2i", 0.2175, 0.7308, 0.5216], ["H", "2i", 0.263, 0.0935, 0.6368], ["H", "2i", 0.2818, 0.3965, 0.3581], ["H", "2i", 0.3483, 0.6551, 0.9567], ["H", "2i", 0.4036, 0.929, 0.9236], ["H", "2i", 0.4327, 0.2504, 0.4924], ["Mn", "2i", 0.4459, 0.6752, 0.2204], ["C", "2i", 0.0088, 0.1696, 0.5682], ["C", "2i", 0.0174, 0.0385, 0.1555], ["C", "2i", 0.04, 0.2069, 0.1358], ["C", "2i", 0.0279, 0.3436, 0.4076], ["C", "2i", 0.0743, 0.7393, 0.5157], ["C", "2i", 0.0971, 0.6818, 0.9048], ["C", "2i", 0.1421, 0.015, 0.8644], ["C", "2i", 0.1926, 0.1629, 0.5733], ["C", "2i", 0.2756, 0.8991, 0.9052], ["C", "2i", 0.2898, 0.2477, 0.4947], ["Cl", "2i", 0.1614, 0.602, 0.2001], ["Cl", "2i", 0.391, 0.3196, 0.9552], ["Cl", "2i", 0.4069, 0.9463, 0.3014], ["Cl", "2i", 0.4151, 0.5424, 0.6708]], "relaxed_in": "r²SCAN+rVV10", "starting_structure": "a measured one from the Crystallography Open Database"}, "values": {"magnetic_order": "ferromagnetic", "kind_of_order_is_decided_in_this_method": false, "net_moment_μB_per_formula_unit": 5.0, "magnetisation_T": 0.16, "site_moments_μB": {"Mn": 4.23, "Cl1": 0.05, "Cl2": 0.05, "Cl3": 0.05, "Cl4": 0.05}}, "ground_state": {"method": "r²SCAN+rVV10", "program": "dft", "energy_above_hull_meV_per_atom": 176}, "notes_on_the_results": {"notes": ["The lowest orders that were compared lie within 1 meV per magnetic atom of each other, so in this method the crystal would order only below about 10 K, if at all, unless other pairs of spins couple more strongly.", "Its volume ends 5% smaller than in the measured structure from which it began. The calculation leaves out thermal and zero-point expansion.", "The magnetic order is undecided, since the lowest states are too close to rank with confidence. One of them has opposed spins and no net moment, and the values are for another."]}}